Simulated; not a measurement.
{"formula": "Bi3Al5O12", "space_group": "Ia-3d", "property": "orbital make-up of the electronic states", "method": {"name": "r²SCAN, with Löwdin's projections of the states", "program": "our DFT code", "known_error": "In our tests on 61 crystals, our DFT code and VASP agreed within 0.05 eV on a centre and 1 point on a share nine times in ten, but another choice of orbitals often changes a share by 10 to 60% of itself, and typically moves a centre by 0.1 eV, or by 0.3 for an early metal's d and 0.7 for a metal's p."}, "notes": ["Our DFT code projects the states on free atoms' orbitals, made orthogonal by Löwdin's method, and our own script averages over energy, so counts and shares are approximate.", "A shell's centre is the mean energy of the middle 80% of its filled states, over all its element's atoms, and its marks are the means around their 10% and 90% points. Its count includes its share of the bonds, so a formally empty shell has one too.", "What a shell has below the lowest energy that is counted, as in the 2s bands of N, O and F, is left out, so its count can be short.", "Energies are from the valence-band top, and states are counted down to −12 eV, or −17 for Bi 6s. A shell may have gaps between its marks, so its centre is a mean and needn't be a level. Weight in a distant band can pull a mark far out, and the centre too.", "The shares of the highest filled and the lowest empty state are means over any states that are degenerate with them. Those within 0.3 eV can differ, since a flatter band nearby can outweigh that state.", "The rest of the states lies in shells that aren't named, such as most elements' outer s, or in no orbital, as between the atoms.", "These states are calculated without spin–orbit coupling, which would split Bi 6p.", "The remaining notes are on the crystal's structure and ground state.", "With spin–orbit coupling a gap in r²SCAN is usually too narrow, so it needn't be nearer the real one than the gap without."], "caution": "The crystal's structure or ground state is in some doubt; see the notes after the results.", "values": {"filled_shells": {"Bi 6s": {"electrons_per_atom": 1.8, "centre_eV": -8.11, "lower_mark_eV": -9.9, "upper_mark_eV": -0.5}, "Bi 6p": {"electrons_per_atom": 1.3, "centre_eV": -4.2, "lower_mark_eV": -5.6, "upper_mark_eV": -2.4}, "Al 3p": {"electrons_per_atom": 0.7, "centre_eV": -4.48, "lower_mark_eV": -6.8, "upper_mark_eV": -2.5}, "O 2p": {"electrons_per_atom": 5.1, "centre_eV": -3.17, "lower_mark_eV": -5.8, "upper_mark_eV": -1.2}}, "shares_within_0.3_eV_of_the_valence_band_top_percent": {"O 2p": 78, "Bi 6s": 19, "Al 3p": 1, "the rest": 2}, "shares_within_0.3_eV_of_the_conduction_band_bottom_percent": {"Bi 6p": 58, "O 2p": 20, "Al 3p": 7, "Bi 6s": 1, "the rest": 15}, "shares_of_the_highest_filled_state_percent": {"O 2p": 77, "Bi 6s": 21, "Al 3p": 1, "the rest": 1}, "shares_of_the_lowest_empty_state_percent": {"Bi 6p": 59, "O 2p": 21, "Al 3p": 5, "the rest": 14}}, "structure": {"cell": {"a": 12.269}, "sites": [["Bi", "24c", 0.125, 0, 0.25], ["Al", "16a", 0, 0, 0], ["Al", "24d", 0.375, 0, 0.25], ["O", "96h", 0.0343, 0.0464, 0.6468]], "relaxed_in": "r²SCAN", "starting_structure": "a calculated one from the Alexandria database"}, "ground_state": {"method": "r²SCAN", "program": "our DFT code", "energy_above_hull_meV_per_atom": 59, "magnetic_order": "none"}, "notes_on_the_results": {"notes": ["The remaining notes are on the crystal's structure and ground state.", "The ground state's band edges weren't searched for again with spin–orbit coupling, so its gap with that may be too wide.", "Without spin–orbit coupling, a wide gap in r²SCAN of an oxide of Bi is typically within about 10% of the measured edge of absorption."]}, "run_times": {"this_property": ["Our DFT code, r²SCAN single point with density of states (80 atoms, 3×3×3 k-mesh, 7×7×7 k-mesh for the density of states): 99 s on 16 vCPUs (AMD EPYC)."]}}